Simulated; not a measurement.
{"formula": "TaNbPd4", "space_group": "Pmmm", "property": "electric field gradients and quadrupole couplings", "method": {"name": "r²SCAN", "program": "our DFT code", "known_error": "In our tests on 74 crystals, 83 quadrupole couplings of various elements lay typically 10% from the measured ones, and within 25% four times in five, though small ones can be far off."}, "notes": ["The gradients are for atoms at rest. Vzz is the tensor's principal value of largest size. A coupling is the size of eQVzz/h, for the isotope's tabulated quadrupole moment Q (Stone, IAEA, INDC(NDS)-0833, 2021). A site's number counts its element's sites in the structure's order.", "Spin–orbit coupling is left out, which can move the gradients at and beside Ta. In our tests it moved some heavy elements' by next to nothing, and Bi's in Bi₂Se₃ by over half."], "caution": "Some of these results are doubtful; see the notes after them.", "values": {"sites": {"Ta": {"Vzz_1e21_V_per_m2": -4.98, "asymmetry": 0.56, "isotope": "181Ta", "quadrupole_coupling_size_MHz": 382, "highest_NQR_line_MHz": 79.1}, "Nb": {"Vzz_1e21_V_per_m2": -3.48, "asymmetry": 0.74, "Vzz_axis": "along b", "isotope": "93Nb", "quadrupole_coupling_size_MHz": 26.9, "highest_NQR_line_MHz": 4.28}, "Pd1": {"Vzz_1e21_V_per_m2": 4.64, "asymmetry": 0.56, "isotope": "105Pd", "quadrupole_coupling_size_MHz": 74.0, "highest_NQR_line_MHz": 21.0}, "Pd2": {"Vzz_1e21_V_per_m2": 4.5, "asymmetry": 0.26, "isotope": "105Pd", "quadrupole_coupling_size_MHz": 71.8, "highest_NQR_line_MHz": 21.3}}}, "structure": {"cell": {"a": 2.853, "b": 3.884, "c": 8.425}, "sites": [["Ta", "1a", 0, 0, 0], ["Nb", "1h", 0.5, 0.5, 0.5], ["Pd", "2q", 0, 0, 0.3333], ["Pd", "2t", 0.5, 0.5, 0.1651]], "relaxed_in": "r²SCAN", "starting_structure": "a calculated one from the Open Quantum Materials Database"}, "ground_state": {"method": "r²SCAN", "program": "our DFT code", "energy_above_hull_meV_per_atom": 1, "magnetic_order": "none"}, "notes_on_the_results": {"notes": ["By Löwdin's projections, Nb's d orbitals hold 4.19 electrons, and dxy + dx²−y² − (dxz + dyz)/2 − dz² is +0.08, with z along the axis of Vzz. These counts move charge from anions to cations, so they compare only between sites with like neighbours, and to about 0.03 electron. A positive imbalance makes Vzz more positive, but uneven p orbitals, which aren't counted, often outweigh it.", "The gradient at Pd1 and Pd2 is what is left of large parts that cancel. In our repeats of gradients over 0.3 × 10²¹ V/m² that passed our other checks, our DFT code's and VASP's sizes differed by over a quarter at 3 of 36 sites of Pd and 12 of 55 of Pt.", "At Ta, Pd1 and Pd2, a coarser mesh of k-points may change the gradient by up to a quarter, or by 0.04 × 10²¹ V/m² where it is small."]}, "run_times": {"this_property": ["Our DFT code, r²SCAN single point with electric field gradients (6 atoms, 4,116 k-points): 18 s on 16 vCPUs (AMD EPYC).", "Our DFT code, r²SCAN single point with electric field gradients (6 atoms, 1,920 k-points): 21 s on 4 vCPUs (AMD EPYC).", "Our DFT code, r²SCAN single point (6 atoms, 864 k-points): 17 s on 4 vCPUs (AMD EPYC).", "Together these used 7.3 vCPU-minutes."]}}